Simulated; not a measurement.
{"material": "amorphous La₀.₈Ga₀.₂O₁.₅ on 4H-SiC", "family": "amorphous insulators on GaN and silicon carbide", "design": {"channel": "4H-SiC", "host": "La", "guest": "Ga", "share": 0.2, "nitrogen": 0}, "what": "one periodic stack of amorphous La₀.₈Ga₀.₂O₁.₅ and 4H-SiC(0001), with two interfaces", "formula": "Ga7La29C120H24O66Si120", "method": "Quenched from the melt with the learned potential PET-MAD, and partly relaxed in r²SCAN with the channel's inner planes held. The barriers use this stack's line-up, HSE06 edges for the channel, and dielectric-dependent PBE0 edges for the vibrating glass. The channel is two mirrored halves, whose backs are capped with hydrogen and face each other across a gap.", "check_against_measurements": {"summary": "Barriers for holes were compared with 18 photoemission values from three groups, mostly of simple oxides on GaN. A change of insulator within one group's values was 0.63 eV off, against 1.03 eV for predicting no change, but among the metal oxides alone it was hardly better than predicting no change. Barriers for electrons failed the same check (1.6 eV off, no better than no change), and oxynitrides, the interface's own dipole and the other properties are unchecked.", "properties": {"barrier for holes": {"bar": "missed, with an error in a change of 0.63 eV, where 0.5 was allowed and predicting no change gives 1.03", "least_change_taken_as_resolved": "0.65 eV"}}, "failed": {"barrier for electrons": "an error in a change of 1.63 eV, against a bar of 0.50 and 1.60 for predicting no change"}}, "known_limit": "Against 12 measured cases on GaN and SiC, ten of this method's conduction edges were within about 0.8 eV, as often high as low. MgO's was about 3 eV too low, and that of an oxide of Al and Ti 1.5 eV too high. So a change in the barrier for electrons between insulators was no better than predicting none.", "caveats": ["By our own rule, a cell is partly crystallised if its cations' strongest Bragg peak is over half a perfect crystal's. Glassy ones have 0.15 to 0.4 of it, and some lie between.", "The hybrid's gaps of these glasses can miss those of real films by about 2 eV either way. Silica's is 9.9 eV against a measured 8.9 (Afanas'ev and Stesmans, 2000), and MgO's barriers on GaN are 2.3 eV for holes and 0.1 for electrons, against a measured 1.2 and 2.8 (Supardan and colleagues, 2019)."], "quench_ps": 13.8, "partly_crystallised": false, "strongest_bragg_peak_of_the_cations": 0.321, "barriers_ev": {"electrons": 1.025, "holes": 1.008}, "r2scan_gap_at_one_k_point_ev": 0.002, "largest_force_left_ev_angstrom": 0.213, "structure_from_learned_potential": {"lattice_angstrom": [[9.228, 5.328, 0.0], [-9.228, 5.328, 0.0], [0.0, 0.0, 45.936]], "sites_fractional": [["Si", 0.0039, 0.5052, 0.5963], ["Si", 0.1732, 0.8387, 0.5953], ["Si", 0.0024, 0.0045, 0.5975], ["Si", 0.1681, 0.3352, 0.598], ["Si", 0.3346, 0.6672, 0.5968], ["Si", 0.3345, 0.1696, 0.5957], ["Si", 0.4992, 0.5, 0.5977], ["Si", 0.667, 0.8301, 0.5972], ["Si", 0.5007, 0.9998, 0.5956], ["Si", 0.6693, 0.3376, 0.5982], ["Si", 0.8373, 0.6698, 0.5972], ["Si", 0.8341, 0.1696, 0.597], ["C", 0.1705, 0.6705, 0.5823], ["C", 0.3369, 0.0035, 0.5816], ["C", 0.1665, 0.1692, 0.5828], ["C", 0.3332, 0.5007, 0.5834], ["C", 0.5017, 0.833, 0.5828], ["C", 0.5029, 0.3361, 0.583], ["C", 0.6682, 0.6657, 0.5831], ["C", 0.8339, 0.0008, 0.5836], ["C", 0.6673, 0.1693, 0.5833], ["C", 0.835, 0.5023, 0.5831], ["C", 0.0036, 0.8377, 0.5834], ["C", 0.002, 0.3356, 0.5832], ["Si", 0.1674, 0.6672, 0.5416], ["Si", 0.334, 0.0006, 0.5413], ["Si", 0.1662, 0.1672, 0.542], ["Si", 0.3331, 0.4999, 0.5422], ["Si", 0.5002, 0.833, 0.5419], ["Si", 0.501, 0.3342, 0.5422], ["Si", 0.6667, 0.6661, 0.5422], ["Si", 0.8334, 0.0001, 0.5423], ["Si", 0.6667, 0.1674, 0.5421], ["Si", 0.833, 0.5001, 0.5422], ["Si", 0.0003, 0.8342, 0.5421], ["Si", 0.0005, 0.3335, 0.5422], ["C", 0.1667, 0.5, 0.5282], ["C", 0.3333, 0.8333, 0.5282], ["C", 0.1667, 1.0, 0.5282], ["C", 0.3333, 0.3333, 0.5282], ["C", 0.5, 0.6667, 0.5282], ["C", 0.5, 0.1667, 0.5282], ["C", 0.6667, 0.5, 0.5282], ["C", 0.8333, 0.8333, 0.5282], ["C", 0.6667, 1.0, 0.5282], ["C", 0.8333, 0.3333, 0.5282], ["C", 0.0, 0.6667, 0.5282], ["C", 0.0, 0.1667, 0.5282], ["Si", 0.1667, 0.5, 0.487], ["Si", 0.3333, 0.8333, 0.487], ["Si", 0.1667, 1.0, 0.487], ["Si", 0.3333, 0.3333, 0.487], ["Si", 0.5, 0.6667, 0.487], ["Si", 0.5, 0.1667, 0.487], ["Si", 0.6667, 0.5, 0.487], ["Si", 0.8333, 0.8333, 0.487], ["Si", 0.6667, 1.0, 0.487], ["Si", 0.8333, 0.3333, 0.487], ["Si", 0.0, 0.6667, 0.487], ["Si", 0.0, 0.1667, 0.487], ["C", 0.1667, 0.6667, 0.4732], ["C", 0.3333, 0.0, 0.4732], ["C", 0.1667, 0.1667, 0.4732], ["C", 0.3333, 0.5, 0.4732], ["C", 0.5, 0.8333, 0.4732], ["C", 0.5, 0.3333, 0.4732], ["C", 0.6667, 0.6667, 0.4732], ["C", 0.8333, 0.0, 0.4732], ["C", 0.6667, 0.1667, 0.4732], ["C", 0.8333, 0.5, 0.4732], ["C", 0.0, 0.8333, 0.4732], ["C", 0.0, 0.3333, 0.4732], ["Si", 0.1667, 0.6667, 0.4321], ["Si", 0.3333, 0.0, 0.4321], ["Si", 0.1667, 0.1667, 0.4321], ["Si", 0.3333, 0.5, 0.4321], ["Si", 0.5, 0.8333, 0.4321], ["Si", 0.5, 0.3333, 0.4321], ["Si", 0.6667, 0.6667, 0.4321], ["Si", 0.8333, 0.0, 0.4321], ["Si", 0.6667, 0.1667, 0.4321], ["Si", 0.8333, 0.5, 0.4321], ["Si", 0.0, 0.8333, 0.4321], ["Si", 0.0, 0.3333, 0.4321], ["C", 1.0, 0.5, 0.4186], ["C", 0.1667, 0.8333, 0.4186], ["C", 0.0, 0.0, 0.4186], ["C", 0.1667, 0.3333, 0.4186], ["C", 0.3333, 0.6667, 0.4186], ["C", 0.3333, 0.1667, 0.4186], ["C", 0.5, 0.5, 0.4186], ["C", 0.6667, 0.8333, 0.4186], ["C", 0.5, 1.0, 0.4186], ["C", 0.6667, 0.3333, 0.4186], ["C", 0.8333, 0.6667, 0.4186], ["C", 0.8333, 0.1667, 0.4186], ["Si", 1.0, 0.5, 0.3773], ["Si", 0.1667, 0.8333, 0.3773], ["Si", 0.0, 0.0, 0.3773], ["Si", 0.1667, 0.3333, 0.3773], ["Si", 0.3333, 0.6667, 0.3773], ["Si", 0.3333, 0.1667, 0.3773], ["Si", 0.5, 0.5, 0.3773], ["Si", 0.6667, 0.8333, 0.3773], ["Si", 0.5, 1.0, 0.3773], ["Si", 0.6667, 0.3333, 0.3773], ["Si", 0.8333, 0.6667, 0.3773], ["Si", 0.8333, 0.1667, 0.3773], ["C", 0.1667, 0.6667, 0.3636], ["C", 0.3333, 0.0, 0.3636], ["C", 0.1667, 0.1667, 0.3636], ["C", 0.3333, 0.5, 0.3636], ["C", 0.5, 0.8333, 0.3636], ["C", 0.5, 0.3333, 0.3636], ["C", 0.6667, 0.6667, 0.3636], ["C", 0.8333, 0.0, 0.3636], ["C", 0.6667, 0.1667, 0.3636], ["C", 0.8333, 0.5, 0.3636], ["C", 0.0, 0.8333, 0.3636], ["C", 0.0, 0.3333, 0.3636], ["H", 0.1667, 0.6667, 0.3403], ["H", 0.3333, 0.0, 0.3403], ["H", 0.1667, 0.1667, 0.3403], ["H", 0.3333, 0.5, 0.3403], ["H", 0.5, 0.8333, 0.3403], ["H", 0.5, 0.3333, 0.3403], ["H", 0.6667, 0.6667, 0.3403], ["H", 0.8333, 0.0, 0.3403], ["H", 0.6667, 0.1667, 0.3403], ["H", 0.8333, 0.5, 0.3403], ["H", 0.0, 0.8333, 0.3403], ["H", 0.0, 0.3333, 0.3403], ["Si", 0.9976, 0.502, 0.9981], ["Si", 0.1635, 0.8346, 0.9973], ["Si", 0.9955, 0.9972, 0.999], ["Si", 0.1686, 0.3321, 0.9989], ["Si", 0.3334, 0.6655, 0.9994], ["Si", 0.3333, 0.1679, 0.999], ["Si", 0.4993, 0.4993, 0.0063], ["Si", 0.6633, 0.8308, 0.0004], ["Si", 0.5033, 0.001, 0.999], ["Si", 0.6667, 0.3312, 0.9977], ["Si", 0.8261, 0.6625, 0.9994], ["Si", 0.8367, 0.1692, 0.9991], ["C", 0.1665, 0.6686, 0.0123], ["C", 0.3332, 0.9996, 0.0124], ["C", 0.165, 0.1644, 0.0134], ["C", 0.3318, 0.4996, 0.0145], ["C", 0.498, 0.8327, 0.0137], ["C", 0.5013, 0.3323, 0.0137], ["C", 0.6654, 0.6671, 0.0153], ["C", 0.8308, 0.999, 0.0136], ["C", 0.6679, 0.1675, 0.0132], ["C", 0.83, 0.498, 0.013], ["C", 0.9964, 0.8302, 0.0128], ["C", 0.0028, 0.3364, 0.013], ["Si", 0.1665, 0.6674, 0.0539], ["Si", 0.3328, 0.9994, 0.0539], ["Si", 0.1659, 0.1659, 0.0543], ["Si", 0.3326, 0.4999, 0.0555], ["Si", 0.4995, 0.8337, 0.0546], ["Si", 0.5005, 0.3328, 0.0551], ["Si", 0.6669, 0.6671, 0.0558], ["Si", 0.8331, 0.0002, 0.0545], ["Si", 0.6671, 0.1671, 0.0542], ["Si", 0.8329, 0.4993, 0.0541], ["Si", 0.9998, 0.8327, 0.0541], ["Si", 0.0005, 0.3339, 0.0541], ["C", 0.1667, 0.5, 0.0684], ["C", 0.3333, 0.8333, 0.0684], ["C", 0.1667, 1.0, 0.0684], ["C", 0.3333, 0.3333, 0.0684], ["C", 0.5, 0.6667, 0.0684], ["C", 0.5, 0.1667, 0.0684], ["C", 0.6667, 0.5, 0.0684], ["C", 0.8333, 0.8333, 0.0684], ["C", 0.6667, 1.0, 0.0684], ["C", 0.8333, 0.3333, 0.0684], ["C", 0.0, 0.6667, 0.0684], ["C", 0.0, 0.1667, 0.0684], ["Si", 0.1667, 0.5, 0.1096], ["Si", 0.3333, 0.8333, 0.1096], ["Si", 0.1667, 1.0, 0.1096], ["Si", 0.3333, 0.3333, 0.1096], ["Si", 0.5, 0.6667, 0.1096], ["Si", 0.5, 0.1667, 0.1096], ["Si", 0.6667, 0.5, 0.1096], ["Si", 0.8333, 0.8333, 0.1096], ["Si", 0.6667, 1.0, 0.1096], ["Si", 0.8333, 0.3333, 0.1096], ["Si", 0.0, 0.6667, 0.1096], ["Si", 0.0, 0.1667, 0.1096], ["C", 0.1667, 0.6667, 0.1234], ["C", 0.3333, 0.0, 0.1234], ["C", 0.1667, 0.1667, 0.1234], ["C", 0.3333, 0.5, 0.1234], ["C", 0.5, 0.8333, 0.1234], ["C", 0.5, 0.3333, 0.1234], ["C", 0.6667, 0.6667, 0.1234], ["C", 0.8333, 0.0, 0.1234], ["C", 0.6667, 0.1667, 0.1234], ["C", 0.8333, 0.5, 0.1234], ["C", 0.0, 0.8333, 0.1234], ["C", 0.0, 0.3333, 0.1234], ["Si", 0.1667, 0.6667, 0.1644], ["Si", 0.3333, 0.0, 0.1644], ["Si", 0.1667, 0.1667, 0.1644], ["Si", 0.3333, 0.5, 0.1644], ["Si", 0.5, 0.8333, 0.1644], ["Si", 0.5, 0.3333, 0.1644], ["Si", 0.6667, 0.6667, 0.1644], ["Si", 0.8333, 0.0, 0.1644], ["Si", 0.6667, 0.1667, 0.1644], ["Si", 0.8333, 0.5, 0.1644], ["Si", 0.0, 0.8333, 0.1644], ["Si", 0.0, 0.3333, 0.1644], ["C", 1.0, 0.5, 0.178], ["C", 0.1667, 0.8333, 0.178], ["C", 0.0, 0.0, 0.178], ["C", 0.1667, 0.3333, 0.178], ["C", 0.3333, 0.6667, 0.178], ["C", 0.3333, 0.1667, 0.178], ["C", 0.5, 0.5, 0.178], ["C", 0.6667, 0.8333, 0.178], ["C", 0.5, 1.0, 0.178], ["C", 0.6667, 0.3333, 0.178], ["C", 0.8333, 0.6667, 0.178], ["C", 0.8333, 0.1667, 0.178], ["Si", 1.0, 0.5, 0.2192], ["Si", 0.1667, 0.8333, 0.2192], ["Si", 0.0, 0.0, 0.2192], ["Si", 0.1667, 0.3333, 0.2192], ["Si", 0.3333, 0.6667, 0.2192], ["Si", 0.3333, 0.1667, 0.2192], ["Si", 0.5, 0.5, 0.2192], ["Si", 0.6667, 0.8333, 0.2192], ["Si", 0.5, 1.0, 0.2192], ["Si", 0.6667, 0.3333, 0.2192], ["Si", 0.8333, 0.6667, 0.2192], ["Si", 0.8333, 0.1667, 0.2192], ["C", 0.1667, 0.6667, 0.233], ["C", 0.3333, 0.0, 0.233], ["C", 0.1667, 0.1667, 0.233], ["C", 0.3333, 0.5, 0.233], ["C", 0.5, 0.8333, 0.233], ["C", 0.5, 0.3333, 0.233], ["C", 0.6667, 0.6667, 0.233], ["C", 0.8333, 0.0, 0.233], ["C", 0.6667, 0.1667, 0.233], ["C", 0.8333, 0.5, 0.233], ["C", 0.0, 0.8333, 0.233], ["C", 0.0, 0.3333, 0.233], ["H", 0.1667, 0.6667, 0.2563], ["H", 0.3333, 0.0, 0.2563], ["H", 0.1667, 0.1667, 0.2563], ["H", 0.3333, 0.5, 0.2563], ["H", 0.5, 0.8333, 0.2563], ["H", 0.5, 0.3333, 0.2563], ["H", 0.6667, 0.6667, 0.2563], ["H", 0.8333, 0.0, 0.2563], ["H", 0.6667, 0.1667, 0.2563], ["H", 0.8333, 0.5, 0.2563], ["H", 0.0, 0.8333, 0.2563], ["H", 0.0, 0.3333, 0.2563], ["O", 0.0282, 0.1513, 0.913], ["La", 0.6596, 0.5878, 0.6683], ["O", 0.0263, 0.3552, 0.8707], ["O", 0.5208, 0.3532, 0.6959], ["O", 0.1686, 0.3339, 0.6339], ["O", 0.7295, 0.1879, 0.9096], ["La", 0.5453, 0.9928, 0.8712], ["La", 0.4825, 0.1635, 0.6639], ["O", 0.1901, 0.849, 0.6309], ["O", 0.647, 0.5218, 0.9032], ["O", 0.4939, 0.4995, 0.6328], ["O", 0.836, 0.8527, 0.689], ["O", 0.6889, 0.1901, 0.6909], ["O", 0.214, 0.5388, 0.8104], ["O", 0.953, 0.4108, 0.727], ["La", 0.8471, 0.6209, 0.8085], ["O", 0.2084, 0.1125, 0.6831], ["La", 0.5106, 0.5828, 0.9377], ["O", 0.5272, 0.7869, 0.907], ["Ga", 0.3296, 0.2414, 0.7125], ["O", 0.1898, 0.3432, 0.9642], ["Ga", 0.3271, 0.8193, 0.6522], ["O", 0.1452, 0.993, 0.8741], ["O", 0.0063, 0.0112, 0.6338], ["O", 0.9358, 0.6495, 0.863], ["O", 0.3236, 0.1153, 0.7898], ["O", 0.5165, 0.002, 0.9635], ["La", 0.7391, 0.9757, 0.8056], ["O", 0.6531, 0.8108, 0.9656], ["O", 0.7924, 0.6481, 0.9649], ["O", 0.8492, 0.6802, 0.6326], ["La", 0.4203, 0.5347, 0.7582], ["Ga", 0.1661, 0.3458, 0.8099], ["O", 0.3444, 0.1809, 0.9643], ["O", 0.1109, 0.8136, 0.8161], ["La", 0.8349, 0.3861, 0.8651], ["O", 0.8419, 0.8358, 0.819], ["Ga", 0.1121, 0.1765, 0.6581], ["O", 0.8308, 0.1724, 0.6322], ["O", 0.4966, 0.7493, 0.8407], ["O", 0.2913, 0.9009, 0.7469], ["La", 0.6932, 0.7349, 0.8649], ["La", 0.3215, 0.8045, 0.9296], ["O", 0.6437, 0.5172, 0.7608], ["La", 0.0917, 0.6695, 0.7315], ["La", 0.9008, 0.3705, 0.668], ["O", 0.5763, 0.7988, 0.7672], ["La", 0.2662, 0.5601, 0.8675], ["O", 0.2645, 0.3313, 0.8424], ["O", 0.0105, 0.5149, 0.6311], ["O", 0.5816, 0.2222, 0.8567], ["O", 0.8547, 0.5935, 0.6989], ["La", 0.7873, 0.9827, 0.9303], ["O", 0.3419, 0.6565, 0.9642], ["Ga", 0.5879, 0.1652, 0.9371], ["O", 0.1776, 0.7216, 0.6824], ["La", 0.0234, 0.1305, 0.8637], ["O", 0.8127, 0.3877, 0.8145], ["La", 0.3294, 0.5803, 0.6848], ["La", 0.0233, 0.8283, 0.6679], ["O", 0.5445, 0.0152, 0.8151], ["O", 0.4228, 0.0665, 0.9132], ["O", 0.2114, 0.3231, 0.772], ["O", 0.665, 0.8195, 0.6323], ["O", 0.9633, 0.7595, 0.761], ["O", 0.1286, 0.6046, 0.9079], ["O", 0.6729, 0.3409, 0.6341], ["La", 0.4591, 0.3461, 0.8725], ["O", 0.2704, 0.3766, 0.7142], ["O", 0.5639, 0.1535, 0.7542], ["O", 0.3033, 0.6486, 0.7333], ["O", 0.6566, 0.3218, 0.9623], ["O", 0.4669, 0.8662, 0.6823], ["La", 0.7339, 0.9872, 0.6676], ["O", 0.9873, 0.9914, 0.964], ["La", 0.4986, 0.9039, 0.7326], ["La", 0.1751, 0.0621, 0.9302], ["O", 0.9862, 0.2002, 0.6834], ["O", 0.2856, 0.8106, 0.8609], ["O", 0.3471, 0.4534, 0.9014], ["O", 0.3306, 0.1684, 0.6304], ["O", 0.3332, 0.6702, 0.6326], ["La", 0.0282, 0.2428, 0.7356], ["O", 0.1597, 0.8418, 0.9614], ["O", 0.4909, 0.9886, 0.6313], ["O", 0.9906, 0.5093, 0.9632], ["O", 0.8973, 0.0078, 0.756], ["La", 0.3305, 0.7905, 0.8101], ["O", 0.854, 0.8262, 0.9061], ["O", 0.6219, 0.5025, 0.8377], ["O", 0.9947, 0.1633, 0.8115], ["Ga", 0.3631, 0.1004, 0.7513], ["La", 0.7078, 0.3752, 0.7299], ["La", 0.5645, 0.2417, 0.8071], ["O", 0.7656, 0.0007, 0.859], ["La", 0.7752, 0.7702, 0.7374], ["O", 0.5455, 0.6539, 0.707], ["La", 0.8938, 0.6455, 0.9229], ["La", 0.0422, 0.3681, 0.9308], ["O", 0.847, 0.1749, 0.9641], ["La", 0.0736, 0.9884, 0.7904], ["Ga", 0.115, 0.8227, 0.8577]]}, "structure_after_r2scan": {"lattice_angstrom": [[9.228, 5.328, 0.0], [-9.228, 5.328, 0.0], [0.0, 0.0, 45.936]], "sites_fractional": [["Si", 0.0039, 0.5043, 0.5972], ["Si", 0.1742, 0.8365, 0.5955], ["Si", 0.002, 0.0029, 0.5973], ["Si", 0.169, 0.3347, 0.5983], ["Si", 0.3333, 0.6651, 0.5967], ["Si", 0.3336, 0.1689, 0.5961], ["Si", 0.5001, 0.5007, 0.5987], ["Si", 0.6676, 0.8297, 0.5968], ["Si", 0.5007, 0.9973, 0.5959], ["Si", 0.6695, 0.3369, 0.5984], ["Si", 0.8385, 0.6697, 0.597], ["Si", 0.8343, 0.1678, 0.5971], ["C", 0.1686, 0.6673, 0.5821], ["C", 0.3368, 0.0026, 0.5819], ["C", 0.1656, 0.1679, 0.5828], ["C", 0.3334, 0.499, 0.5835], ["C", 0.5002, 0.8306, 0.5826], ["C", 0.5018, 0.335, 0.5834], ["C", 0.6676, 0.6635, 0.583], ["C", 0.8335, 0.9994, 0.5832], ["C", 0.6664, 0.1674, 0.5835], ["C", 0.8344, 0.5004, 0.5832], ["C", 0.0042, 0.8365, 0.5833], ["C", 0.0016, 0.3341, 0.5835], ["Si", 0.1673, 0.6669, 0.5417], ["Si", 0.3345, 0.001, 0.5416], ["Si", 0.1665, 0.1674, 0.5421], ["Si", 0.3337, 0.5, 0.5424], ["Si", 0.5002, 0.833, 0.5419], ["Si", 0.5013, 0.3346, 0.5425], ["Si", 0.6669, 0.666, 0.5422], ["Si", 0.8339, 0.0003, 0.5422], ["Si", 0.6668, 0.1674, 0.5423], ["Si", 0.8335, 0.5002, 0.5423], ["Si", 0.001, 0.8344, 0.5422], ["Si", 0.001, 0.3339, 0.5424], ["C", 0.1667, 0.5, 0.5282], ["C", 0.3333, 0.8333, 0.5282], ["C", 0.1667, 1.0, 0.5282], ["C", 0.3333, 0.3333, 0.5282], ["C", 0.5, 0.6667, 0.5282], ["C", 0.5, 0.1667, 0.5282], ["C", 0.6667, 0.5, 0.5282], ["C", 0.8333, 0.8333, 0.5282], ["C", 0.6667, 1.0, 0.5282], ["C", 0.8333, 0.3333, 0.5282], ["C", 0.0, 0.6667, 0.5282], ["C", 0.0, 0.1667, 0.5282], ["Si", 0.1667, 0.5, 0.487], ["Si", 0.3333, 0.8333, 0.487], ["Si", 0.1667, 1.0, 0.487], ["Si", 0.3333, 0.3333, 0.487], ["Si", 0.5, 0.6667, 0.487], ["Si", 0.5, 0.1667, 0.487], ["Si", 0.6667, 0.5, 0.487], ["Si", 0.8333, 0.8333, 0.487], ["Si", 0.6667, 1.0, 0.487], ["Si", 0.8333, 0.3333, 0.487], ["Si", 0.0, 0.6667, 0.487], ["Si", 0.0, 0.1667, 0.487], ["C", 0.1667, 0.6667, 0.4732], ["C", 0.3333, 0.0, 0.4732], ["C", 0.1667, 0.1667, 0.4732], ["C", 0.3333, 0.5, 0.4732], ["C", 0.5, 0.8333, 0.4732], ["C", 0.5, 0.3333, 0.4732], ["C", 0.6667, 0.6667, 0.4732], ["C", 0.8333, 0.0, 0.4732], ["C", 0.6667, 0.1667, 0.4732], ["C", 0.8333, 0.5, 0.4732], ["C", 0.0, 0.8333, 0.4732], ["C", 0.0, 0.3333, 0.4732], ["Si", 0.1667, 0.6667, 0.4321], ["Si", 0.3333, 0.0, 0.4321], ["Si", 0.1667, 0.1667, 0.4321], ["Si", 0.3333, 0.5, 0.4321], ["Si", 0.5, 0.8333, 0.4321], ["Si", 0.5, 0.3333, 0.4321], ["Si", 0.6667, 0.6667, 0.4321], ["Si", 0.8333, 0.0, 0.4321], ["Si", 0.6667, 0.1667, 0.4321], ["Si", 0.8333, 0.5, 0.4321], ["Si", 0.0, 0.8333, 0.4321], ["Si", 0.0, 0.3333, 0.4321], ["C", 1.0, 0.5, 0.4186], ["C", 0.1667, 0.8333, 0.4186], ["C", 0.0, 0.0, 0.4186], ["C", 0.1667, 0.3333, 0.4186], ["C", 0.3333, 0.6667, 0.4186], ["C", 0.3333, 0.1667, 0.4186], ["C", 0.5, 0.5, 0.4186], ["C", 0.6667, 0.8333, 0.4186], ["C", 0.5, 1.0, 0.4186], ["C", 0.6667, 0.3333, 0.4186], ["C", 0.8333, 0.6667, 0.4186], ["C", 0.8333, 0.1667, 0.4186], ["Si", 1.0, 0.5, 0.3773], ["Si", 0.1667, 0.8333, 0.3773], ["Si", 0.0, 0.0, 0.3773], ["Si", 0.1667, 0.3333, 0.3773], ["Si", 0.3333, 0.6667, 0.3773], ["Si", 0.3333, 0.1667, 0.3773], ["Si", 0.5, 0.5, 0.3773], ["Si", 0.6667, 0.8333, 0.3773], ["Si", 0.5, 1.0, 0.3773], ["Si", 0.6667, 0.3333, 0.3773], ["Si", 0.8333, 0.6667, 0.3773], ["Si", 0.8333, 0.1667, 0.3773], ["C", 0.1667, 0.6667, 0.3636], ["C", 0.3333, 0.0, 0.3636], ["C", 0.1667, 0.1667, 0.3636], ["C", 0.3333, 0.5, 0.3636], ["C", 0.5, 0.8333, 0.3636], ["C", 0.5, 0.3333, 0.3636], ["C", 0.6667, 0.6667, 0.3636], ["C", 0.8333, 0.0, 0.3636], ["C", 0.6667, 0.1667, 0.3636], ["C", 0.8333, 0.5, 0.3636], ["C", 0.0, 0.8333, 0.3636], ["C", 0.0, 0.3333, 0.3636], ["H", 0.1667, 0.6667, 0.3403], ["H", 0.3333, 0.0, 0.3403], ["H", 0.1667, 0.1667, 0.3403], ["H", 0.3333, 0.5, 0.3403], ["H", 0.5, 0.8333, 0.3403], ["H", 0.5, 0.3333, 0.3403], ["H", 0.6667, 0.6667, 0.3403], ["H", 0.8333, 0.0, 0.3403], ["H", 0.6667, 0.1667, 0.3403], ["H", 0.8333, 0.5, 0.3403], ["H", 0.0, 0.8333, 0.3403], ["H", 0.0, 0.3333, 0.3403], ["Si", 0.9967, 0.5027, 0.9983], ["Si", 0.1632, 0.8356, 0.9976], ["Si", 0.9935, 0.9959, 0.9989], ["Si", 0.1663, 0.3317, 0.998], ["Si", 0.3339, 0.6675, 0.9987], ["Si", 0.333, 0.1696, 0.9991], ["Si", 0.4987, 0.4985, 0.0093], ["Si", 0.663, 0.8341, 0.0009], ["Si", 0.5017, 0.0021, 0.9985], ["Si", 0.6672, 0.3307, 0.9979], ["Si", 0.8249, 0.6612, 0.9993], ["Si", 0.835, 0.1681, 0.9994], ["C", 0.1657, 0.6679, 0.0122], ["C", 0.3316, 0.0003, 0.0126], ["C", 0.1624, 0.1635, 0.0132], ["C", 0.3307, 0.4986, 0.0137], ["C", 0.4961, 0.8335, 0.0139], ["C", 0.5008, 0.3322, 0.0139], ["C", 0.6638, 0.6671, 0.0153], ["C", 0.8304, 0.9988, 0.0142], ["C", 0.6661, 0.1659, 0.0135], ["C", 0.8288, 0.4968, 0.0135], ["C", 0.9941, 0.8283, 0.013], ["C", 0.0009, 0.3353, 0.0131], ["Si", 0.1668, 0.6679, 0.0537], ["Si", 0.3329, 0.9997, 0.0538], ["Si", 0.1655, 0.1657, 0.0541], ["Si", 0.332, 0.4999, 0.0554], ["Si", 0.4993, 0.8344, 0.0545], ["Si", 0.5008, 0.3325, 0.0555], ["Si", 0.6673, 0.6677, 0.0561], ["Si", 0.8332, 0.0006, 0.0546], ["Si", 0.6672, 0.1669, 0.0542], ["Si", 0.8331, 0.4994, 0.0542], ["Si", 0.9996, 0.8326, 0.054], ["Si", 0.0004, 0.3339, 0.054], ["C", 0.1667, 0.5, 0.0684], ["C", 0.3333, 0.8333, 0.0684], ["C", 0.1667, 1.0, 0.0684], ["C", 0.3333, 0.3333, 0.0684], ["C", 0.5, 0.6667, 0.0684], ["C", 0.5, 0.1667, 0.0684], ["C", 0.6667, 0.5, 0.0684], ["C", 0.8333, 0.8333, 0.0684], ["C", 0.6667, 1.0, 0.0684], ["C", 0.8333, 0.3333, 0.0684], ["C", 0.0, 0.6667, 0.0684], ["C", 0.0, 0.1667, 0.0684], ["Si", 0.1667, 0.5, 0.1096], ["Si", 0.3333, 0.8333, 0.1096], ["Si", 0.1667, 1.0, 0.1096], ["Si", 0.3333, 0.3333, 0.1096], ["Si", 0.5, 0.6667, 0.1096], ["Si", 0.5, 0.1667, 0.1096], ["Si", 0.6667, 0.5, 0.1096], ["Si", 0.8333, 0.8333, 0.1096], ["Si", 0.6667, 1.0, 0.1096], ["Si", 0.8333, 0.3333, 0.1096], ["Si", 0.0, 0.6667, 0.1096], ["Si", 0.0, 0.1667, 0.1096], ["C", 0.1667, 0.6667, 0.1234], ["C", 0.3333, 0.0, 0.1234], ["C", 0.1667, 0.1667, 0.1234], ["C", 0.3333, 0.5, 0.1234], ["C", 0.5, 0.8333, 0.1234], ["C", 0.5, 0.3333, 0.1234], ["C", 0.6667, 0.6667, 0.1234], ["C", 0.8333, 0.0, 0.1234], ["C", 0.6667, 0.1667, 0.1234], ["C", 0.8333, 0.5, 0.1234], ["C", 0.0, 0.8333, 0.1234], ["C", 0.0, 0.3333, 0.1234], ["Si", 0.1667, 0.6667, 0.1644], ["Si", 0.3333, 0.0, 0.1644], ["Si", 0.1667, 0.1667, 0.1644], ["Si", 0.3333, 0.5, 0.1644], ["Si", 0.5, 0.8333, 0.1644], ["Si", 0.5, 0.3333, 0.1644], ["Si", 0.6667, 0.6667, 0.1644], ["Si", 0.8333, 0.0, 0.1644], ["Si", 0.6667, 0.1667, 0.1644], ["Si", 0.8333, 0.5, 0.1644], ["Si", 0.0, 0.8333, 0.1644], ["Si", 0.0, 0.3333, 0.1644], ["C", 1.0, 0.5, 0.178], ["C", 0.1667, 0.8333, 0.178], ["C", 0.0, 0.0, 0.178], ["C", 0.1667, 0.3333, 0.178], ["C", 0.3333, 0.6667, 0.178], ["C", 0.3333, 0.1667, 0.178], ["C", 0.5, 0.5, 0.178], ["C", 0.6667, 0.8333, 0.178], ["C", 0.5, 1.0, 0.178], ["C", 0.6667, 0.3333, 0.178], ["C", 0.8333, 0.6667, 0.178], ["C", 0.8333, 0.1667, 0.178], ["Si", 1.0, 0.5, 0.2192], ["Si", 0.1667, 0.8333, 0.2192], ["Si", 0.0, 0.0, 0.2192], ["Si", 0.1667, 0.3333, 0.2192], ["Si", 0.3333, 0.6667, 0.2192], ["Si", 0.3333, 0.1667, 0.2192], ["Si", 0.5, 0.5, 0.2192], ["Si", 0.6667, 0.8333, 0.2192], ["Si", 0.5, 1.0, 0.2192], ["Si", 0.6667, 0.3333, 0.2192], ["Si", 0.8333, 0.6667, 0.2192], ["Si", 0.8333, 0.1667, 0.2192], ["C", 0.1667, 0.6667, 0.233], ["C", 0.3333, 0.0, 0.233], ["C", 0.1667, 0.1667, 0.233], ["C", 0.3333, 0.5, 0.233], ["C", 0.5, 0.8333, 0.233], ["C", 0.5, 0.3333, 0.233], ["C", 0.6667, 0.6667, 0.233], ["C", 0.8333, 0.0, 0.233], ["C", 0.6667, 0.1667, 0.233], ["C", 0.8333, 0.5, 0.233], ["C", 0.0, 0.8333, 0.233], ["C", 0.0, 0.3333, 0.233], ["H", 0.1667, 0.6667, 0.2563], ["H", 0.3333, 0.0, 0.2563], ["H", 0.1667, 0.1667, 0.2563], ["H", 0.3333, 0.5, 0.2563], ["H", 0.5, 0.8333, 0.2563], ["H", 0.5, 0.3333, 0.2563], ["H", 0.6667, 0.6667, 0.2563], ["H", 0.8333, 0.0, 0.2563], ["H", 0.6667, 0.1667, 0.2563], ["H", 0.8333, 0.5, 0.2563], ["H", 0.0, 0.8333, 0.2563], ["H", 0.0, 0.3333, 0.2563], ["O", 0.0212, 0.1415, 0.9129], ["La", 0.6757, 0.5652, 0.6685], ["O", 0.0102, 0.3402, 0.8738], ["O", 0.5194, 0.3267, 0.6979], ["O", 0.1725, 0.3332, 0.6343], ["O", 0.7218, 0.1759, 0.9107], ["La", 0.5348, 0.9764, 0.8691], ["La", 0.4826, 0.1548, 0.663], ["O", 0.1957, 0.8424, 0.6307], ["O", 0.6663, 0.4458, 0.9025], ["O", 0.4944, 0.5009, 0.634], ["O", 0.8366, 0.8317, 0.6892], ["O", 0.6861, 0.1688, 0.6898], ["O", 0.1897, 0.5271, 0.8129], ["O", 0.9517, 0.3939, 0.7278], ["La", 0.8407, 0.606, 0.8068], ["O", 0.2084, 0.0944, 0.6823], ["La", 0.5324, 0.6084, 0.9353], ["O", 0.5164, 0.8095, 0.9094], ["Ga", 0.3248, 0.2085, 0.7136], ["O", 0.1803, 0.3405, 0.9632], ["Ga", 0.3377, 0.8152, 0.6532], ["O", 0.1086, 0.959, 0.8803], ["O", 0.0047, 0.0083, 0.6335], ["O", 0.9196, 0.6398, 0.8641], ["O", 0.3159, 0.0982, 0.7894], ["O", 0.5086, 0.0034, 0.963], ["La", 0.7315, 0.9673, 0.8024], ["O", 0.6544, 0.8182, 0.9663], ["O", 0.7838, 0.6409, 0.9653], ["O", 0.8514, 0.6788, 0.6321], ["La", 0.4265, 0.514, 0.755], ["Ga", 0.1559, 0.3385, 0.81], ["O", 0.3468, 0.1895, 0.9646], ["O", 0.0989, 0.8097, 0.818], ["La", 0.8144, 0.3767, 0.8663], ["O", 0.8221, 0.8169, 0.8151], ["Ga", 0.124, 0.1718, 0.6572], ["O", 0.8303, 0.1668, 0.6322], ["O", 0.4765, 0.7342, 0.8406], ["O", 0.2929, 0.8634, 0.7548], ["La", 0.6615, 0.7079, 0.8605], ["La", 0.3101, 0.8023, 0.9286], ["O", 0.6479, 0.4913, 0.7631], ["La", 0.0931, 0.6537, 0.7299], ["La", 0.9021, 0.3564, 0.6683], ["O", 0.5769, 0.7801, 0.7639], ["La", 0.2498, 0.5495, 0.8661], ["O", 0.2438, 0.3147, 0.8436], ["O", 0.0091, 0.5119, 0.632], ["O", 0.5698, 0.2038, 0.8552], ["O", 0.8686, 0.5683, 0.696], ["La", 0.7726, 0.9798, 0.9286], ["O", 0.3443, 0.6596, 0.9637], ["Ga", 0.5787, 0.1685, 0.936], ["O", 0.2142, 0.7798, 0.6861], ["La", 0.0094, 0.1209, 0.863], ["O", 0.8054, 0.3763, 0.8143], ["La", 0.351, 0.5547, 0.68], ["La", 0.0341, 0.8306, 0.6672], ["O", 0.5348, 0.9987, 0.8141], ["O", 0.413, 0.0796, 0.9127], ["O", 0.2133, 0.321, 0.7731], ["O", 0.6659, 0.8175, 0.6315], ["O", 0.968, 0.7462, 0.7601], ["O", 0.1149, 0.5938, 0.9085], ["O", 0.6706, 0.3397, 0.6343], ["La", 0.4528, 0.3216, 0.8739], ["O", 0.2749, 0.3502, 0.7142], ["O", 0.5588, 0.1279, 0.7535], ["O", 0.3001, 0.6207, 0.7282], ["O", 0.6564, 0.32, 0.9628], ["O", 0.4828, 0.8258, 0.6798], ["La", 0.7452, 0.9765, 0.6673], ["O", 0.9808, 0.9847, 0.9641], ["La", 0.4865, 0.8724, 0.7297], ["La", 0.1718, 0.0595, 0.9312], ["O", 0.9966, 0.1932, 0.6828], ["O", 0.2721, 0.8017, 0.862], ["O", 0.4184, 0.5087, 0.8926], ["O", 0.3246, 0.1683, 0.6309], ["O", 0.3259, 0.6611, 0.6323], ["La", 0.0347, 0.2353, 0.7353], ["O", 0.1593, 0.8447, 0.9621], ["O", 0.4921, 0.9822, 0.6318], ["O", 0.9843, 0.5067, 0.9635], ["O", 0.8987, 0.9993, 0.7548], ["La", 0.3128, 0.7847, 0.8082], ["O", 0.7538, 0.7534, 0.9102], ["O", 0.6098, 0.4791, 0.837], ["O", 0.9848, 0.1537, 0.8104], ["Ga", 0.3575, 0.0646, 0.7523], ["La", 0.7067, 0.3491, 0.7308], ["La", 0.5597, 0.2349, 0.8061], ["O", 0.7547, 0.9808, 0.8584], ["La", 0.7797, 0.7589, 0.7376], ["O", 0.5524, 0.6171, 0.7069], ["La", 0.8789, 0.6227, 0.922], ["La", 0.0174, 0.3548, 0.9304], ["O", 0.8411, 0.168, 0.9646], ["La", 0.0666, 0.9793, 0.7902], ["Ga", 0.0995, 0.8072, 0.8593]]}, "definitions": "The barrier for holes is the channel's valence edge less the insulator's, and that for electrons is the insulator's conduction edge less the channel's. By our own rule, the glass's valence edge passes over one filled level for every 20 anions, which in oxides usually puts it 0.2 to 0.7 eV under the highest, and with nitrogen can put it further. Its conduction edge passes over up to as many empty levels that are spread over fewer than ten atoms.", "run_times": ["r²SCAN and HSE06 on the channel's crystal (8 atoms): 8 s on 16 vCPUs (Intel Xeon).", "melt, quench and vibrations of the glass with PET-MAD, 6 runs (100 atoms): 1,781 to 2,441 s each on 4 vCPUs (AMD EPYC).", "r²SCAN relaxation of the glass in the DFT code, 6 runs (100 atoms): 227 to 1,000 s each on 16 vCPUs (AMD EPYC, Intel Xeon).", "levels of the glass in the DFT code, once with HSE06 and twice with dielectric-dependent PBE0, 6 runs (100 atoms): 299 to 609 s each on 16 vCPUs (AMD EPYC).", "melt and quench of the insulator on the channel with PET-MAD, 10 runs (270 atoms): 786 to 2,167 s each on 16 vCPUs (AMD EPYC, Intel Xeon).", "r²SCAN relaxation of the stack in the DFT code, 10 runs (366 atoms): 319 to 1,070 s each on 16 vCPUs (AMD EPYC, Intel Xeon)."]}